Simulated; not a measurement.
{"formula": "K3Er3NpS8", "space_group": "R-3m", "property": "effective masses", "method": {"name": "r²SCAN+rVV10 without spin–orbit coupling or phonons, as the bare bands' conductivity masses, averaged over each edge's carriers at 300 K", "program": "Our DFT code and BoltzTraP2 26.3.1 (and our DFT code for the ground state's spin–orbit coupling)"}, "notes": ["A carrier's mass is the harmonic mean over directions.", "The distance to the next band is the least at one k-point, among the states within 0.1 eV of the edge.", "The masses are averaged over magnetic domains.", "Real 4f levels, which are left out, can lie within the gap, and then take the place of a band edge.", "The moments are held in their order, which a real crystal may have lost at 300 K. Another order, even of nearly the same energy, can halve or double a heavy mass.", "Values are capped at 50 mₑ. A heavier mass is only rough, and the interpolation's noise can make it far too light.", "In reality an actinide's 5f bands are much changed by spin–orbit coupling and by correlation, which are left out, so the figures for any edge that is made of them are only a rough guide.", "The remaining notes are on the crystal's structure and ground state.", "Er is calculated as trivalent, with its 4f electrons held in the core, so their moment and levels are left out. Its PAW file is pslibrary's, regenerated with an added f projector that was set by agreement with VASP.", "A partly filled 5f shell has several states in r²SCAN, and a calculation can end in one that is up to 0.1 eV per atom above the lowest, with another gap and another ranking of the magnetic orders.", "The ground state's moments on neptunium are the spins alone, without the orbital moments that spin–orbit coupling brings. The real moments on neptunium, and their order, may be quite different, or they may vanish.", "r²SCAN puts the filled 5f levels of neptunium too high and the empty ones too low, so the real gap may be much wider than r²SCAN's.", "With spin–orbit coupling a gap in r²SCAN+rVV10 is usually too narrow, so it needn't be nearer the real one than the gap without.", "r²SCAN+rVV10 can choose the wrong magnetic order, or give one to a crystal that really has none."], "caution": "Some of these results are doubtful; see the notes after them.", "structure": {"cell": {"a": 7.929, "c": 22.033}, "sites": [["K", "9d", 0.5, 0, 0.5], ["Er", "9e", 0.5, 0, 0], ["Np", "3a", 0, 0, 0], ["S", "6c", 0, 0, 0.2665], ["S", "18h", 0.1659, 0.8341, 0.0662]], "relaxed_in": "r²SCAN+rVV10", "starting_structure": "a calculated one from the Alexandria database"}, "values": {"electron_mass_mₑ": 4.3, "electron_masses_by_direction_mₑ": {"in the ab plane": 2.9, "along c": "over 50"}, "electron_density_of_states_mass_mₑ": 7.5, "effective_density_of_conduction_states_at_300_K_per_cm3": 5.2e+20, "distance_to_the_next_conduction_band_of_its_spin_eV": 0.04, "hole_mass_mₑ": 9.3, "hole_masses_by_direction_mₑ": {"in the ab plane": 6.3, "along c": "over 50"}, "hole_density_of_states_mass_mₑ": 6.7, "effective_density_of_valence_states_at_300_K_per_cm3": 4.4e+20, "distance_to_the_next_valence_band_of_its_spin_eV": 0.02}, "ground_state": {"method": "r²SCAN+rVV10", "program": "Our DFT code, and our DFT code for spin–orbit coupling", "energy_above_hull_meV_per_atom": 11, "magnetic_order_without_4f_moments": "antiferromagnetic"}, "notes_on_the_results": {"notes": ["Electrons: 2.89 mₑ in the ab plane and over 1700 along c, with a harmonic mean of 4.33. Their density-of-states mass, with all bands and valleys, is 7.55 mₑ. At the edge's own wavevector, the next band of its spin lies 0.10 eV higher. Among the states within 0.1 eV of the edge, that vertical distance falls to about 0.04 eV.", "Holes: 6.31 mₑ in the ab plane and 150 along c, with a harmonic mean of 9.27. Their density-of-states mass, with all bands and valleys, is 6.72 mₑ. At the edge's own wavevector, the next band of its spin lies 0.07 eV lower. Among the states within 0.1 eV of the edge, that vertical distance falls to about 0.02 eV.", "The gap of these bands, 1.51 eV, is well under HSE06's, 2.98, so their edges may be other states than the real ones, or have other shapes.", "The magnetic cell is twice as large as the crystal's primitive cell. That folds the bands, so the next band can be the same one, brought from another wavevector.", "The remaining notes are on the crystal's structure and ground state.", "The earlier builds can't add it with PAW files that hold 4f electrons in the core. The runs started from the ground state's moments, but not from its filling of the f orbitals, and may have ended in another. The two runs' gaps are 1.42 eV with the coupling and 1.59 eV without it, and the gap that is given adds that change to the ground state's own. The run with the coupling was started afresh, and also from the state without it. The starts ended within 0.1 meV per atom of each other, and the first is given."], "on_the_method": {"known_error": "We have no test on magnets or on bands as narrow as its electrons' and holes', whose masses depend strongly on the functional, and whose real carriers often hop as small polarons."}}, "run_times": {"this_property": ["Our DFT code, r²SCAN+rVV10 single point with band energies, 6 runs (30 atoms, 64 k-points, spin-polarised): from 3.2 min (bands at 23 k-points) to 12 min (bands at 320 k-points) on 16 vCPUs (Intel Xeon), summing to 45 min.", "BoltzTraP2, band interpolation and Boltzmann transport (30 atoms, 14 bands, 372 irreducible k-points): 4 s on 4 vCPUs (AMD EPYC).", "Together these used 12 vCPU-hours."]}}